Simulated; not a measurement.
{"formula": "LaYAlSi", "space_group": "Amm2", "property": "plasma frequency and Fermi velocity", "method": {"name": "r²SCAN", "program": "The DFT code and BoltzTraP2 26.3.1", "known_error": "In our tests on 28 metals, its plasma frequencies missed the measured ones by 13% in the median and were mostly too high, most of all in the magnets Fe and FeSn, at 1.7 and 2.6 times the measured."}, "notes": ["BoltzTraP2 interpolated the bands from 335 irreducible k-points. The sums over the Fermi surface are at 300 K, without spin–orbit coupling. The plasma frequency is Drude's, unscreened. All electrons are taken to have one mean free path λ, which isn't calculated. Correlations that make electrons heavier are left out.", "These are the figures of the magnetic order that is given, and can change much with that order."], "caution": "The crystal's structure or ground state is in some doubt; see the notes after the results.", "values": {"plasma_frequency_eV": 2.83, "rms_fermi_velocity_1e5_m_per_s": 3.95, "resistivity_times_mean_free_path_1e-16_ohm_m2": 25.6, "lowest_plasma_frequency_eV": 2.12, "highest_plasma_frequency_eV": 3.76, "resistivity_times_mean_free_path_along_best_axis_1e-16_ohm_m2": 16.2, "resistivity_times_mean_free_path_along_worst_axis_1e-16_ohm_m2": 39.0, "spin_polarisation_of_current_percent": 29}, "structure": {"cell": {"a": 4.068, "b": 4.472, "c": 11.273}, "sites": [["La", "2a", 0, 0, 0], ["Y", "2b", 0.5, 0, 0.2822], ["Al", "2b", 0.5, 0, 0.5814], ["Si", "2a", 0, 0, 0.718]], "relaxed_in": "r²SCAN", "starting_structure": "a calculated one from the Alexandria database"}, "ground_state": {"method": "r²SCAN", "program": "dft", "energy_above_hull_meV_per_atom": 32, "magnetic_order": "ferromagnetic", "kind_of_order_is_decided_in_this_method": false}, "notes_on_the_results": {"notes": ["The plasma frequency is 3.76 eV along a, 2.34 along c and 2.12 along b, with a root mean square of 2.83.", "The resistivity times λ is 16.2 × 10⁻¹⁶ Ω m² along a, 33.6 along c and 39.0 along b, with a harmonic mean of 25.6.", "The mean plasma frequency is 2.28 eV for the majority spin and 1.69 eV for the minority spin, which add in squares. In these sums the two spins have 0.29 and 0.22 states per eV and atom, with root-mean-square velocities of 4.21 and 3.58 × 10⁵ m/s. With one relaxation time, the current's spin polarisation is 29%, in favour of the majority spin.", "The remaining notes are on the crystal's structure and ground state.", "The magnetic order is undecided, since a rougher run with opposed spins, which are slight within the atomic spheres, ended near or below parallel spins and wasn't followed up. DFT often gives a metal weak moments that the real one lacks, so this one's may not be real."]}, "run_times": {"this_property": ["r²SCAN single point with band energies, 3 runs (4 atoms, 2,048 k-points, spin-polarised): from 25 s (bands at 335 k-points) to 39 s (bands at 320 k-points) on 16 vCPUs (AMD EPYC), summing to 97 s.", "BoltzTraP2, band interpolation and Boltzmann transport, 2 runs (4 atoms, 6 bands): 4 s (132 irreducible k-points) and 5 s (335 irreducible k-points) on 4 vCPUs (AMD EPYC).", "Together these used 26 vCPU-minutes."]}}